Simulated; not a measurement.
{"formula": "Sr2PdPt", "space_group": "P4/mmm", "property": "optical response and colour of a metal", "method": {"name": "r²SCAN", "program": "dft", "known_error": "In our tests on 21 metals, its reflectance near 633 nm missed the measured one by 4 percentage points in the median, but by 19 to 28 in copper, TiN and AuAl₂, and in an earlier test by 38 in VN."}, "notes": ["The spectrum is that of independent particles, without local fields or spin–orbit coupling. The free electrons' damping isn't calculated, but taken as 0.1 eV. The transitions between bands are smeared by 0.1 eV, and their lifetimes, which would smooth peaks and dips, are left out.", "A reflectance is a flat surface's at normal incidence, and the colour is that of its mirror reflection in daylight. They and ε are means over polarisations. The film is free-standing and has that mean ε, and the sunlight is AM1.5G. The sphere is far smaller than the wavelength, and a value for a range is a mean over photon energy.", "The lowest plasmon is taken as the first energy at which ε₁ rises through zero with an ε₂ under 2, or under 5 if that zero is sharp. The strongest peak of energy loss can lie far higher. Over 8 eV ε₁ often grazes zero, so the plasmon can be many eV wide, and another zero could have counted. Its energy hasn't been tested against measurement."], "values": {"unscreened_plasma_energy_of_free_electrons_eV": 2.9, "least_unscreened_plasma_energy_over_polarisations_eV": 2.68, "polarisation_of_plasmon_and_onset": "along c", "lowest_plasmon_eV": 10.1, "interband_onset_eV": null, "reflectance_percent": {"450 nm": 50, "550 nm": 55, "633 nm": 59, "650 nm": 60}, "permittivity_at_633_nm": {"ε1": -6.5, "ε2": 16}, "interband_ε2": {"0.5 eV": 26, "0.75 eV": 23, "1 eV": 26, "1.25 eV": 34, "1.5 eV": 32, "2 eV": 15, "3 eV": 7.2, "5 eV": 3.9}, "plasmonic_quality_−ε1/ε2_at_633_nm": 0.41, "colour_CIELAB": {"L*": 79, "a*": 1, "b*": 5, "C*": 5}, "sunlight_absorbed_by_an_opaque_piece_percent": 43, "daylight_through_a_10_nm_film_percent": 33, "width_of_hyperbolic_range_eV": 0.0, "absorption_of_a_small_sphere_in_water_um2_per_um3": {"400 to 700 nm": 26, "700 to 1350 nm": 4.5}, "mean_interband_ε2_from_800_to_2500_nm": 29}, "structure": {"cell": {"a": 3.681, "c": 7.368}, "sites": [["Sr", "2g", 0, 0, 0.256], ["Pd", "1c", 0.5, 0.5, 0], ["Pt", "1d", 0.5, 0.5, 0.5]], "relaxed_in": "r²SCAN", "starting_structure": "a calculated one from the Alexandria database"}, "ground_state": {"method": "r²SCAN", "program": "dft", "energy_above_hull_meV_per_atom": 83, "magnetic_order": "none"}, "notes_on_the_results": {"notes": ["The free electrons' plasma energy is 2.90 eV (2.7 across c and 3.3 along c). The plasmon is given for light polarised along c, where the crystal conducts best. That polarisation's ε₁ first rises through zero at 0.51 eV, but with an ε₂ of 21 that is too damped to count as a plasmon. The lowest zero that is sharp, or has little loss, is the plasmon at 10.10 eV.", "Up to 8 eV, the mean ε₂ of the transitions between bands has local peaks of 34 at 1.3 eV and 5.0 at 6.7 eV. For light polarised along c, the ε₂ of the transitions between bands is already over 1 at 0.3 eV, the lowest energy that is looked at, so no onset is given. A clear window, in which it stays under 1 just above the plasmon, is looked for only where the plasmon lies under 5 eV.", "Between 0.5 and 5 eV, a small sphere of it in water absorbs with its most prominent peak at 4.23 eV, where its cross-section for each volume is 77 μm² per μm³ and ε is −0.93 + 4.2i for the polarisation that absorbs most. The sphere's plasmon needs ε₁ near −3.5 and a small ε₂.", "From 6.07 eV to 6.37 eV, ε₁ is negative for one polarisation and positive for another, and that is the widest of several such stretches. But to count as hyperbolic it has to be larger in size than ε₂ in both, and no such range is 0.05 eV wide. Within that stretch it comes nearest at 6.27 eV, where ε is 0.53 + 4.2i across c and −0.51 + 4.1i along c.", "The remaining notes are on the crystal's structure and ground state.", "Another structure of this formula, one from Alexandria in space group P2_1/m, lies 76 meV per atom below the crystal."]}, "run_times": {"this_property": ["r²SCAN single point with independent-particle optics (4 atoms, 576 k-points, 78 bands, k·p interpolation between the k-points): 56 s on 4 vCPUs (Intel Xeon)."]}}